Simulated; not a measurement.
{"fragment": "W(CH3C(CH2)(CH3)N)((CH3)3CN)(N(CH3)2)2", "formula": "WC12H29N4", "face": "tetragonal WSi₂(112)", "about": "Part of a network of reactions for the thermal atomic layer deposition of WSi2 on itself. The slab was cut from the crystal at rev-vdW-DF2's lattice (a = 3.226, c = 7.858 Å), and is 8.4 Å thick, with its lowest 57% of atoms held and Si outermost. In rev-vdW-DF2 it had the lowest surface energy of 19 endings of 9 low-index faces that aren't polar, each in its smallest cell, at chemical potentials midway between those of the film's equilibria with its two neighbouring solids. In rev-vdW-DF2's tests of this slab with Cl, CO and an adatom, a finer k-mesh than the energies' moved an energy of adsorption by up to 0.005 eV (0.3%), a wider cell (where the site was the same) by 0.04 eV (2.4%), and more held layers by 0.09 eV (5.5%), where the percentages are of those energies' mean size. Its outer atoms shift off their symmetric places, in patterns that lie within 0.02 eV a cell of one another. The film is taken to be this form of the crystal, though it may grow in another, or be amorphous.", "method": "Plane-wave PAW DFT. rev-vdW-DF2 made the structures and vibrations, from starts that learned potentials proposed, and r²SCAN+rVV10, optB88-vdW and RPBE are single points on those structures. optB88-vdW is close kin to rev-vdW-DF2, so their agreement shows little, and RPBE has no dispersion, so it binds large fragments too weakly. A star marks what is adsorbed. Each fragment is alone in its cell on a clean face, where a film that grows is crowded and rough. Energies are electronic, with no zero-point energy unless they say so. The slab is W32Si80, with its lowest 64 atoms held, in a cell of 1.66 nm² by 27.5 Å, with a dipole correction. Its k-mesh is 2×2 shifted for structures and 3×3 shifted for energies, which are extrapolated from a Gaussian smearing of 0.2 eV. Each energy had a search for lower electronic states. rev-vdW-DF2's also tested for a magnet, and the other methods have spin only where it found one. Free molecules and solids were relaxed in rev-vdW-DF2 too, in cells and meshes of their own, and each method has one cutoff for them and the slab. Atoms count as bonded within 1.22 times the sum of their covalent radii plus 0.1 Å, and hollows of different stacking aren't told apart. Wavenumbers are with the slab held still, so by the reduced mass the stretch of a bond to one of its atoms is too low, by up to about half where that atom is much the lighter.", "search": "The learned potential PET-MAD relaxed 112 starts, which were made by docking it at random sites. It then tried 96 changes to the lowest. Another learned potential relaxed 144 more starts. DFT relaxed 3 of the proposed structures.", "known_errors": ["Against 9 binding energies of H, O and small molecules on Ru, Rh and Ir, derived from measurements, the mean absolute error was 0.33 eV (29% of the mean size) in rev-vdW-DF2, 0.49 (43%) in r²SCAN+rVV10, 0.33 (29%) in optB88-vdW and 0.29 (25%) in RPBE. In rev-vdW-DF2, all of them were too strong. RPBE's error is mostly that of NH₃ and two alkanes, which it binds too weakly or not at all. In rev-vdW-DF2, 7 differences between them of over 0.2 eV (0.61 on average) were 25% off, and 100% had the right sign. So rev-vdW-DF2 missed our pass mark (0.2 eV and 25%, with differences under 50% off and 85% right in sign). Trends between faces are barely tested. No measured case had a halogen, a precursor or a large ligand, or was on Mo or a compound.", "In all 26 whole reactions that were checked against tabulated enthalpies (of metal halides, carbonyls and RuO₄), all four methods put the way from the gaseous precursor to the film too far uphill, by a mean 1.6 to 1.9 eV a molecule (47% to 57% of the mean size). Their spread doesn't show this error, and how it's shared among the steps is unknown.", "A random 75 early fragments were searched again, about three times as hard and from another seed. In rev-vdW-DF2 that found a state over 0.1 eV lower (3% of a mean formation energy) in 6 of them, by at most 0.8 eV. The larger ones among them had had about 50 to 65 starts on PET-MAD, where later ones have 112."], "first_starts_that_became_something_else_on_PET-MAD": {"W(CH3C(CH2)(CH3)N)((CH3)3CN)(N(CH3)2)* + N(CH3)2*": 18, "W(cyclo[C(CH3)2CH2N])((CH3)3CN)(N(CH3)2)2*": 4, "W(CH3C(CH2)(CH3)N)(N(CH3)2)2* + (CH3)3CN*": 3, "W(CH3C(CH3)2NCH2C(CH3)2N)(N(CH3)2)2*": 1, "others": 5}, "formation_energy_eV": {"reaction": "W(solid) + 12 CH4(g) + 4 NH3(g) → W(CH3C(CH2)(CH3)N)((CH3)3CN)(N(CH3)2)2* + 15.5 H2(g)", "rev-vdW-DF2": 6.99, "r²SCAN+rVV10": 8.01, "optB88-vdW": 6.43, "RPBE": 12.91, "range": "6.48 eV, 75% of their mean size (1.58 eV without RPBE)", "signs": "agree"}, "in_rev-vdW-DF2": {"bonded": "W to 3 Si and 1 W; C to 1 Si; N to 1 Si (×3)", "bonds_to_the_slab_Å": {"W1–W(s)": [2.69], "W1–Si(s)": [2.78, 2.81, 2.97], "C2–Si(s)": [1.93], "N14–Si(s)": [1.87], "N28–Si(s)": [1.75], "N42–Si(s)": [1.83]}, "own_bonds_Å": {"C2–C5": 1.56, "C5–C6": 1.53, "C5–C10": 1.54, "W1–N14": 1.92, "C5–N14": 1.5, "C15–C19": 1.53, "C19–C20": 1.54, "C19–C24": 1.54, "W1–N28": 1.99, "C19–N28": 1.5, "W1–N33": 1.99, "C29–N33": 1.45, "N33–C34": 1.45, "W1–N42": 2.5, "C38–N42": 1.48, "N42–C43": 1.49}, "bader_charge_e": -2.32, "bader_charges_e": {"W1": 1.7, "C2": -0.63, "C5": 0.35, "C6": 0.01, "C10": 0.02, "N14": -1.44, "C15": 0.02, "C19": 0.35, "C20": 0.01, "C24": 0.01, "N28": -1.53, "C29": 0.32, "N33": -1.1, "C34": 0.35, "C38": 0.3, "N42": -1.35, "C43": 0.28}, "work_function_eV": {"clean": 4.64, "with_it": 3.53}, "d_band_centre_of_the_bonded_atoms_when_clean_eV": -0.3, "largest_move_of_a_slab_atom_Å": 0.46, "poses_and_their_eV_above_it_on_the_structures_mesh": [["W to 3 Si and 1 W; C to 1 Si; N to 1 Si (×3)", 0.0], ["W to 3 Si and 1 W; C to 1 Si; N to 1 Si (×2)", 0.01], ["W to 2 Si and 1 W; C to 1 Si; N to 1 Si (×2)", 0.09]], "structure_Å": "W1 0.00 0.00 1.64; C2 4.23 -1.07 2.03; H3 4.57 -0.04 2.23; H4 4.94 -1.73 2.56; C5 2.81 -1.30 2.61; C6 2.57 -2.80 2.79; H7 2.73 -3.35 1.86; H8 3.28 -3.19 3.54; H9 1.55 -3.00 3.14; C10 2.71 -0.65 4.00; H11 1.70 -0.77 4.42; H12 2.95 0.42 3.97; H13 3.42 -1.14 4.68; N14 1.77 -0.73 1.68; C15 -1.14 -1.96 4.27; H16 -1.45 -2.66 5.06; H17 -0.04 -1.95 4.24; H18 -1.50 -0.96 4.55; C19 -1.73 -2.41 2.93; C20 -3.26 -2.33 3.00; H21 -3.63 -2.99 3.81; H22 -3.72 -2.65 2.06; H23 -3.60 -1.30 3.22; C24 -1.34 -3.88 2.71; H25 -1.60 -4.48 3.60; H26 -1.89 -4.32 1.86; H27 -0.26 -3.99 2.52; N28 -1.21 -1.57 1.81; C29 -2.58 1.17 2.74; H30 -2.83 2.25 2.66; H31 -2.92 0.68 1.82; H32 -3.14 0.76 3.60; N33 -1.14 0.99 2.92; C34 -0.70 1.48 4.21; H35 -1.15 0.88 5.03; H36 0.39 1.41 4.31; H37 -1.01 2.52 4.38; C38 2.55 2.30 2.33; H39 3.16 1.47 1.93; H40 3.02 3.25 2.01; H41 2.54 2.26 3.43; N42 1.17 2.20 1.82; C43 0.45 3.41 2.30; H44 0.65 3.56 3.37; H45 0.81 4.31 1.76; H46 -0.63 3.31 2.14; W(s) -0.29 0.21 -1.03; Si(s) 2.03 -0.75 -0.16; Si(s) 1.11 2.20 -0.01; Si(s) -1.60 -1.69 0.11; Si(s) 4.50 -1.30 0.13"}, "run_times": ["a search for a fragment's poses with the learned potential PET-MAD (158 atoms): 1,951 s on 16 vCPUs (AMD EPYC).", "relaxations with a learned potential, and not DFT (158 atoms): 35 s on one shared H100.", "rev-vdW-DF2 relaxation of a slab, 4 runs (112 to 158 atoms): 51 to 847 s each on 16 vCPUs (AMD EPYC, Intel Xeon).", "rev-vdW-DF2 single point on a slab, with a search for lower electronic states, 4 runs (112 to 158 atoms): 35 to 463 s each on 16 vCPUs (AMD EPYC).", "r²SCAN+rVV10 single point on a slab, with a search for lower electronic states, 2 runs (112 to 158 atoms): 165 to 195 s each on 16 vCPUs (AMD EPYC).", "optB88-vdW single point on a slab, with a search for lower electronic states, 2 runs (112 to 158 atoms): 110 to 309 s each on 16 vCPUs (AMD EPYC, Intel Xeon).", "RPBE single point on a slab, with a search for lower electronic states, 2 runs (112 to 158 atoms): 62 to 68 s each on 16 vCPUs (AMD EPYC).", "rev-vdW-DF2 force constants of an adsorbate by finite differences in the DFT code, 8 runs (158 atoms): 613 to 1,126 s each on 16 vCPUs (AMD EPYC, Intel Xeon)."]}